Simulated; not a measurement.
{"title": "A matched pair for the selective deposition of HfO₂: HfCl₄, with no inhibitor, on Cu(111) and on GaN", "precursor": "HfCl₄ [hafnium tetrachloride]", "series": ["Selective deposition: each precursor, with no inhibitor, on two surfaces. The first is bare Cu(111), and the second is GaN(0001), with OH on three in four of the top Ga atoms and H₂O on the rest", "Selective deposition: HfCl₄ [hafnium tetrachloride], with no inhibitor, on two surfaces. The first is bare Cu(111), and the second is each member in turn"], "method": "Plane-wave PAW DFT, on periodic slabs. Learned potentials quenched any glass and proposed the poses and paths, and r²SCAN+rVV10 refined the lowest, so it gives the structures, bond lengths and charges. The other functionals' energies are single points on those structures, with hybrids only where the slab has a gap. A lower pose or path may exist, and only a few sorts of first reaction were searched.", "known_errors": "Such calculations failed our test of whether they predict a measured selectivity. A kinetic rule, which we fixed beforehand, turned their energies into a call of growth on one surface, on the other, or with no selectivity. It was right for 22 of 50 published cases (44%), where always saying “no selectivity” is right for 25. Of the 25 selective cases it got 6 and had 3 backwards, and it called 9 of the other 25 selective. Where all the functionals agreed it was right for 19 of 38. On 24 further cases it got 11, as does that same guess. This tests the slabs, the energies and that rule together, and says nothing of any one energy's accuracy. The simpler comparisons of rates that are given here weren't tested themselves, and neither they nor the methods' agreement should be read as a forecast of whether or where a film grows. Each surface is one small, ideal patch, which is taken to stay as it is. A rate is that of the most reactive site that was found, however scarce, so a face with few such sites can seem as reactive as one with many. Steps, grain boundaries, dirt, later reactions, the precursor's decomposition in the gas and the growth of nuclei are left out, so a ratio of first steps' rates isn't a film's selectivity. This method's transition states missed our check against measurements: r²SCAN+rVV10 put 18 of 19, mostly of small molecules on silicon and metals, lower against the gas than experiments do, and was off by 0.38 eV on average (76% of their mean size, or 3.7 decades in a rate at 250 °C), and rev-vdW-DF2 by 0.30 eV (59%). A second check judged r²SCAN+rVV10's mean errors by pass marks that we fixed beforehand. Its measurements are mostly of small molecules, and its desorptions mostly of weakly bound ones, near 200 K. The 55 free-energy barriers to desorption from metals were 22% off, mostly too high, which passes, but is no better than guessing one value for all (rev-vdW-DF2 was 30% off, mostly too low, and misses). Without Au and Ag r²SCAN+rVV10's error is 32%, which would miss. The 31 on bare oxides and graphite were 18% off, which passes (rev-vdW-DF2 was 29% off, and misses). The 20 prefactors of desorption were 1.5 decades off, mostly too high, which only just passes, but is no better than guessing one value for all. The 16 free-energy barriers to a first reaction on metals were 26% off, mostly too low, which misses (rev-vdW-DF2 was 26% off, mostly too low, and misses). The 14 free-energy barriers to a layer's decomposition on metals were 51% off, mostly too high, which misses, and is no better than guessing one value for all (rev-vdW-DF2 was 50% off, and misses). The worst was four times too high, in a perfect layer that left its fragments no free site, and 3 more layers gave no value. The 10 chances that a precursor reacts at a collision were 4.2 decades off, too high in 8, which misses, and is no better than guessing one value for all (rev-vdW-DF2 was 4.0 decades off, too high in 8, and misses). About half of those references are our estimates from the dose that saturates a face, whereas the calculation is for its best site. The 12 chances that H₂ or CH₄ reacts at a collision with a metal were 1.6 decades off, too high in 12, which passes (rev-vdW-DF2 was 1.0 decades off, too high in 10, and passes). The 43 full layers' densities were 27% off, which misses. On metals the outcome was right for 42 of 43 molecules that react on heating, and 18 of 27 that leave whole, which misses. Another 5 of its slowest cases hadn't ended. No rate was checked for a precursor of Mo, Ru or Hf, on a native oxide, or for any precursor on a layer. The GaN slab isn't in its lowest form. The values here count from the slab as it was prepared, unless they say otherwise.", "definitions": "Energies are electronic ones, in eV, with no zero-point term. A binding energy, a top and a reaction energy count from the surface and the molecule apart, and are negative where they lie lower. A reaction's top is its highest saddle, or what stands in for one, and its products may lie higher still. Its barrier is that top above the whole molecule's bound state, as it's given. No barrier was searched between that state and the gas or a path's start, so the desorption barrier is taken as the binding's size. A reaction's values are those of the site where its path was followed, and its product may lie lower at another. A table of the fastest reaction's rates takes each method's own fastest at each temperature. A star marks what is bound to the surface, and ·H a molecule or ligand that has taken up a hydrogen.", "rates": {"about": "Rates are by transition-state theory, from each named method's energies on r²SCAN+rVV10's structures, with a value for each temperature. The spread is the range of the methods' logarithms. rev-vdW-DF2 and optB88-vdW are close kin, so their agreement shows little. Gases are ideal, with their translation, rigid rotation, symmetry number and spin. Calculated vibrations are r²SCAN+rVV10's harmonic ones, of the whole molecule and of the surface's light atoms that it engages. A small imaginary one counts as real, and any under 50 cm⁻¹ is raised to that. Every site is taken to cover 0.2 nm², to match the calculated one, to ignore its neighbours and to trap each molecule that strikes it while it's empty. Desorption follows from that by detailed balance. “At once” marks a constant over kT/h, about 10¹³ s⁻¹, where this theory fails and no spread is given. A reaction's rate is how fast an unreacted site is converted for good, if that were its only reaction. A product can fall back until its by-product leaves, or until a further step uses it up, which is assumed to take a second. Only the time that a site spends unreacted is counted, so a rate can exceed that step's. The rate includes the wait for a molecule, so it can't exceed the collisions, and methods that all reach that limit may still differ on the barrier. Tunnelling, other conformers and a weakly bound molecule's free gliding are left out, so the spread isn't the whole error. These are single steps on an ideal face, and not rates of growth.", "celsius": [150, 250, 350], "pressures_Pa": {"precursor": 10}}, "surfaces": {"Cu(111)": {"is": "bare Cu(111)", "work_function_eV": {"r²SCAN+rVV10": 4.93}}, "GaN": {"is": "GaN(0001), with OH on three in four of the top Ga atoms and H₂O on the rest", "note": "The slab is undoped, so the field of the crystal's spontaneous polarisation isn't screened by carriers.", "slab's_band_edges_from_the_vacuum_eV": {"r²SCAN+rVV10": {"highest_filled": -6.6, "lowest_empty": -3.56}, "HSE06-D3(BJ)": {"highest_filled": -7.2, "lowest_empty": -3.44}}}}, "precursor_on_the_clean_surfaces": {"Cu(111)": {"cell": "0.88 nm², 64 atoms before the gas, 4×4 k-points and 510 eV", "whole_molecule": {"held_by": "4 bonds between its Hf and the face's Cu and 3 bonds between its Cl and the face's Cu", "shortest_distances_Å": {"its Hf to the face's Cu": 2.51, "its Cl to the face's Cu": 2.43}, "its_most_stretched_bond": "Hf–Cl, by 8%", "bader_charge_of_the_bound_molecule_e": -0.3, "binding_energy_eV": {"r²SCAN+rVV10": -1.24, "rev-vdW-DF2": -0.72, "optB88-vdW": -0.78, "spread": "0.52 eV (42%)"}, "vibrations": "calculated", "desorption": {"log10_prefactor_per_second_at_250_C": 16.5, "log10_rate_constant_per_second": {"r²SCAN+rVV10": [3.0, 5.6, 7.4], "rev-vdW-DF2": [9.2, 10.6, 11.6], "optB88-vdW": [8.5, 10.1, 11.1], "spread": [6.2, 5.0, 4.2]}}}, "fastest_reaction_by_r²SCAN+rVV10_at_250_C": {"equation": "HfCl₄ → HfCl₃* + Cl*", "doubts": ["Some of these results are doubtful; see the notes after them."], "sort": "scission of its Hf–Cl bond", "lengths_at_its_top_Å": {"Hf–Cl, parting": 2.95}, "bader_charge_of_the_gas's_atoms_at_its_end_e": -0.21, "top_eV": {"r²SCAN+rVV10": -1.11, "rev-vdW-DF2": -0.64, "optB88-vdW": -0.7, "spread": "0.47 eV (42%)"}, "reaction_energy_eV": {"r²SCAN+rVV10": -1.19, "rev-vdW-DF2": -0.71, "optB88-vdW": -0.77, "spread": "0.48 eV (40%)"}, "vibrations": "calculated", "log10_prefactor_per_second_at_250_C": 12.8, "notes_on_the_results": {"doubts": ["By r²SCAN+rVV10 at 250 °C its product mostly falls back, so its rate rests on the assumed further step, and would be higher if that is quicker, as when its parts move apart on the metal or one of them desorbs."]}}, "log10_rate_of_the_fastest_reaction_per_site_per_second": {"r²SCAN+rVV10": [0.0, -1.4, -3.1], "rev-vdW-DF2": [-4.6, -6.1, -7.0], "optB88-vdW": [-3.9, -5.5, -6.5], "spread": [4.6, 4.7, 3.9]}}, "GaN": {"cell": "1.05 nm², 132 atoms before the gas, 2×2 k-points and 540 eV", "doubts": ["Some of these results are doubtful; see the notes after them."], "whole_molecule": {"held_by": "3 bonds between its Hf and the face's O and 7 hydrogen bonds between its Cl and the face's H", "shortest_distances_Å": {"its Hf to the face's O": 2.14, "its Cl to the face's H": 1.99}, "its_most_stretched_bond": "Hf–Cl, by 16%", "bader_charge_of_the_bound_molecule_e": -0.07, "binding_energy_eV": {"r²SCAN+rVV10": -2.13, "rev-vdW-DF2": -1.71, "optB88-vdW": -1.92, "HSE06-D3(BJ)": -2.29, "ωB97M-V": -2.25, "spread": "0.58 eV (27%)"}, "vibrations": "calculated"}, "fastest_reaction_by_r²SCAN+rVV10_at_250_C": {"equation": "O–H* + HfCl₄ → O–HfCl₃* + HCl", "sort": "exchange of its Cl with the face's O–H", "lengths_at_its_top_Å": {"O–H, parting": 0.99, "H–Cl, forming": 1.95, "Hf–O, forming": 2.13}, "top_eV": {"r²SCAN+rVV10": -1.81, "rev-vdW-DF2": -1.38, "optB88-vdW": -1.59, "HSE06-D3(BJ)": -1.99, "ωB97M-V": -1.94, "spread": "0.61 eV (34%)"}, "reaction_energy_with_the_by_product_in_the_gas_eV": {"r²SCAN+rVV10": -1.71, "rev-vdW-DF2": -1.39, "optB88-vdW": -1.57, "HSE06-D3(BJ)": -1.88, "ωB97M-V": -1.86, "spread": "0.49 eV (29%)"}, "desorption_barrier_of_the_by_product_eV": {"r²SCAN+rVV10": 0.34, "rev-vdW-DF2": 0.31, "optB88-vdW": 0.36, "HSE06-D3(BJ)": 0.35, "ωB97M-V": 0.26, "spread": "0.10 eV (29%)"}, "vibrations": "calculated", "log10_prefactor_per_second_at_250_C": 12.4, "notes_on_the_results": {"doubts": ["A path with a saddle 0.34 eV lower was passed over, for its poorer product or its other stages."]}}, "log10_rate_of_the_fastest_reaction_per_site_per_second": {"r²SCAN+rVV10": [4.2, 4.1, 4.1], "rev-vdW-DF2": [4.2, 4.1, 4.1], "optB88-vdW": [4.2, 4.1, 4.1], "HSE06-D3(BJ)": [4.2, 4.1, 4.1], "ωB97M-V": [4.2, 4.1, 4.1], "spread": [0.0, 0.0, 0.0]}, "notes_on_the_results": {"doubts": ["2 of the face's protons moved to, or well towards, another atom under the bound molecule. The binding includes that, and no barrier to it was searched for."]}}}, "comparison": {"about": "These are calculated steps on ideal slabs, and no forecast of whether or where a film grows, even where the methods agree. A rule that we built on such steps called 22 of 50 published cases of selective deposition rightly (44%), where always saying “no selectivity” gets 25. What follows comes from the same states as the rates above. The precursor's uptake is how often an empty site gains it for at least a second. Where the bound molecule stays that long, every collision is assumed to count, less any that a calculated saddle before that state turns back. Otherwise it's the collisions times the chance of its likeliest reaction that leaves its central atom there. It has a range where a product can fall back or carry that atom off, or where the whole molecule, if it ignored its neighbours, would fill most sites but leaves within a second, as the further step that uses that state up takes a second or no time. Where r²SCAN+rVV10 has a by-product leave within that second, its calculated exit is the further step, and gives no range.", "log10_of_the_precursor's_uptake_on_Cu(111)_over_that_on_GaN": {"r²SCAN+rVV10": ["-3.0 to 0.0", "-5.5 to 0.0", "-7.2 to 0.0"], "rev-vdW-DF2": ["-8.8 to 0.0", "-10.2 to 0.0", "-11.1 to -0.1"], "optB88-vdW": ["-8.1 to 0.0", "-9.6 to 0.0", "-10.6 to 0.0"], "spread": [5.8, 4.7, 3.9]}, "at_250_C": "By r²SCAN+rVV10, on Cu(111) the precursor is taken up by reacting (HfCl₄ → HfCl₃* + Cl*), at about 10^-1 s⁻¹, or at about 10^4 s⁻¹ if that product, which can fall back, is used up at once. On GaN the precursor binds by 2.1 eV and stays, and is assumed to be taken up at every collision, which is an upper limit, as any barrier on its way in is left out. Its calculated uptake is left undecided between the two by all 3 methods."}, "run_times": {"about": "Measured hours of all the calculations that this pair draws on, most of which other records share. A card is a GPU.", "programs": ["dft", "dft", "PET-MAD-S 1.6.0", "dft-python", "simple-dftd3 1.7"], "r²SCAN+rVV10": {"core_hours": 273.27}, "rev-vdW-DF2": {"core_hours": 17.14}, "optB88-vdW": {"core_hours": 13.77}, "HSE06-D3(BJ)": {"core_hours": 68.85}, "ωB97M-V": {"core_hours": 228.93}, "searches, and other runs": {"core_hours": 148.55, "card_hours": 0.06}}}